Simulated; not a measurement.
{"formula": "Fr2LiMnO4", "space_group": "Cmc2_1", "property": "electric field gradients and quadrupole couplings", "method": {"name": "r²SCAN+U (U = 1.7 eV on Mn)", "program": "dft", "known_error": "In our tests on 74 crystals, none a known magnet or with a U, 83 quadrupole couplings lay typically 10% from the measured ones, but small ones can be far off, and in four salts with nearly degenerate d orbitals Fe's Mössbauer splittings were mostly 1.6 to 3 times too large."}, "notes": ["The gradients are for atoms at rest. Vzz is the tensor's principal value of largest size. A coupling is the size of eQVzz/h, for the isotope's tabulated quadrupole moment Q (Stone, IAEA, INDC(NDS)-0833, 2021). A site's number counts its element's sites in the structure's order.", "We haven't compared a gradient at Fr1 and Fr2 with measurement, so the known error doesn't cover it.", "The gradients are those of the magnetic state, whose order, uneven filling of the orbitals or slight distortion can give a site a gradient or an asymmetry that the structure's symmetry forbids. Where it makes a site's atoms differ, the largest is given. An NQR line leaves out the hyperfine field of that order, which would split it.", "The values leave out spin–orbit coupling.", "The remaining notes are on the crystal's structure and ground state.", "Nearly all the compounds of Fr from which the hull is built are copies of like elements' compounds, so a missing competing phase is likelier than usual.", "In our tests on oxides, the gap in r²SCAN with a U missed measured ones by 0.5 eV on average, and was about as often too wide as too narrow.", "r²SCAN+U can choose the wrong magnetic order, or give one to a crystal that really has none."], "caution": "The crystal's structure or ground state is in some doubt; see the notes after the results.", "values": {"sites": {"Fr1": {"Vzz_1e21_V_per_m2": 13.4, "asymmetry": 0.08}, "Fr2": {"Vzz_1e21_V_per_m2": 14.2, "asymmetry": 0.2}, "Li": {"Vzz_1e21_V_per_m2": 0.11, "asymmetry": 0.28, "isotope": "7Li", "quadrupole_coupling_size_MHz": 0.107, "highest_NQR_line_MHz": 0.054}, "Mn": {"Vzz_1e21_V_per_m2": -0.65, "asymmetry": 0.23, "Vzz_axis": "at 56° to its shortest bond (to O)", "isotope": "55Mn", "quadrupole_coupling_size_MHz": 5.15, "highest_NQR_line_MHz": 1.53}, "O1": {"Vzz_1e21_V_per_m2": 8.46, "asymmetry": 0.08, "isotope": "17O", "quadrupole_coupling_size_MHz": 5.24, "highest_NQR_line_MHz": 1.57}, "O2": {"Vzz_1e21_V_per_m2": 8.18, "asymmetry": 0.09, "isotope": "17O", "quadrupole_coupling_size_MHz": 5.06, "highest_NQR_line_MHz": 1.52}, "O3": {"Vzz_1e21_V_per_m2": 6.72, "asymmetry": 0.08, "isotope": "17O", "quadrupole_coupling_size_MHz": 4.16, "highest_NQR_line_MHz": 1.25}}}, "structure": {"cell": {"a": 6.064, "b": 12.461, "c": 8.289}, "sites": [["Fr", "4a", 0, 0.0742, 0], ["Fr", "4a", 0, 0.3942, 0.1393], ["Li", "4a", 0, 0.2095, 0.4176], ["Mn", "4a", 0, 0.2976, 0.6991], ["O", "4a", 0, 0.1651, 0.6467], ["O", "4a", 0, 0.3582, 0.5153], ["O", "8b", 0.2317, 0.329, 0.8022]], "relaxed_in": "r²SCAN+U (U = 1.7 eV on Mn)", "starting_structure": "a guess, made by putting other elements into another crystal's structure, with its cell estimated from like compounds, by learned potentials and a fit to DFT's volumes"}, "ground_state": {"method": "r²SCAN+U", "program": "dft", "energy_above_hull_meV_per_atom": 0, "magnetic_order": "antiferromagnetic", "kind_of_order_is_decided_in_this_method": false}, "notes_on_the_results": {"notes": ["By Löwdin's projections, Mn's d orbitals hold 5.11 electrons, and dxy + dx²−y² − (dxz + dyz)/2 − dz² is +0.01, with z along the axis of Vzz. These counts move charge from anions to cations, so they compare only between sites with like neighbours, and to about 0.03 electron. A positive imbalance makes Vzz more positive, but uneven p orbitals, which aren't counted, often outweigh it.", "The remaining notes are on the crystal's structure and ground state.", "The magnetic order is undecided, since the lowest states are too close to rank with confidence.", "The gap depends on the order: in r²SCAN+U and on the same k-points, another state, with a net moment of 2.0 μB per formula unit, has a gap that is 0.06 eV narrower.", "The electrons with a U may settle in several states, and this is the lowest that a search found in this cell."]}, "run_times": {"this_property": ["r²SCAN+U single point with electric field gradients (16 atoms, 144 k-points, spin-polarised): 48 s on 16 vCPUs (Intel Xeon).", "r²SCAN+U single point (16 atoms, 144 k-points, spin-polarised): 68 s on 16 vCPUs (Intel Xeon).", "Together these used 31 vCPU-minutes."]}}